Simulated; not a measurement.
{"formula": "AlSiP", "space_group": "P3m1", "property": "point defect", "of": {"defect": "Se on P's site", "site": ["P", "1b", "1/3", "2/3", 0.0863]}, "method": {"name": "r²SCAN supercell at one k-point, searched from several starting structures in PBEsol, corrected for its size, and set against HSE06's band edges", "program": "VASP 6.6.1, with our DFT code for the band edges and the permittivity, and pydefect 0.10.1 for the correction", "known_error": "Twenty donors' levels were 0.15 eV from measured ones on average, but the seven deeper than 0.1 eV were 0.4 off and the worst 1.4; formation energies were 0.5 eV off for Schottky and Frenkel pairs, nearly all in halides, and a like calculation of neutral oxygen vacancies was 0.8 eV off."}, "notes": ["Charges from +1 to −1 were calculated, in a supercell of 54 atoms whose images lie 11.6 Å apart. There, at one mean-value k-point, away from Γ, VASP relaxed eleven defect structures with PBEsol, and then, with r²SCAN, the best at each charge that the defect held. A relaxation stops, often at its first step in the second functional, once it is predicted to gain under 4 meV more in the first or 8 meV in the second, and that gain is counted. One that runs out of steps may have up to 50 meV left. The size correction (after Kumagai and Oba) uses a static permittivity of 10.3 to 10.5 by axis. Of two sites it is on the one that is lowest at a charge of +1, by 0.37 eV in PBEsol. Its other charges were started only there, and on another site its levels may differ.", "Only the nearest neighbours are listed, so longer bonds may be left out.", "The remaining notes are on the crystal's structure and ground state.", "The gap in r²SCAN is typically 20 to 30% too narrow, by our tests."], "caution": "Some of these results are doubtful; see the notes after them.", "values": {"host_band_gap_eV": 1.65, "stable_charges": [1, 0], "transition_levels": [{"charges": "+1/0", "above_valence_band_eV": 1.61, "below_conduction_band_eV": 0.04, "kind": "shallow donor"}], "formation_energy_with_fermi_level_at_valence_band_top_eV": {"+1": -0.72, "0": 0.89}, "formation_energy_with_fermi_level_in_mid_gap_eV": 0.11, "growth_for_these_energies": {"favours_the_defect": "most", "chemical_potentials_from_elements_at_0_K_eV": {"Se": -1.51, "P": -1.24}, "in_equilibrium_with": ["the phases into which the crystal would decompose, in its place", "elemental Si", "solid AlP from the Materials Project", "solid AlSiSe from Alexandria"]}}, "structure": {"cell": {"a": 3.865, "c": 9.527}, "sites": [["Al", "1a", 0, 0, 0], ["Al", "1b", "1/3", "2/3", 0.3331], ["Si", "1a", 0, 0, 0.7401], ["Si", "1c", "2/3", "1/3", 0.6586], ["P", "1b", "1/3", "2/3", 0.0863], ["P", "1c", "2/3", "1/3", 0.4181]], "relaxed_in": "r²SCAN", "starting_structure": "a calculated one from the Alexandria database"}, "ground_state": {"method": "r²SCAN", "program": "our DFT code", "energy_above_hull_meV_per_atom": 58, "magnetic_order": "none"}, "notes_on_the_results": {"notes": ["Aligned by the mean electrostatic potential, HSE06's valence-band top lies 0.30 eV below r²SCAN's, and its conduction-band bottom 0.05 eV above r²SCAN's, whose gap is 1.30 eV with the supercell's settings. Unless it is said below, a deep level stays put while those edges move, so its depth changes by that edge's shift.", "The level (+1/0) is shallow: no deeper state of its electron was found by a search that began in PBEsol, and a hydrogen-like model with a calculated band mass of 0.36 free-electron masses binds it by roughly 0.045 eV.", "At a charge of +1, it has 4 Al at 2.48 to 2.53 Å, where P had 4 Al at 2.35 to 2.38 Å.", "These energies put the crystal 58 meV per atom above its competing phases of other formulas, so it is taken as level with them, which narrows the chemical potentials' range or fixes them.", "At a charge of −1 the extra electrons spread widely from each of the search's usual starting structures that settled in PBEsol, whose conduction band lies too low. So four distorted starting structures were relaxed again at a k-point where that band lies 0.31 eV higher. None gave a settled structure with those electrons localised in the gap. A DX centre isn't ruled out.", "With the Fermi level less than 0.72 eV above the valence-band top its energy is below zero, so it would form until it had pushed the Fermi level back. No growth is in equilibrium with so unstable a crystal. Its own atoms' chemical potentials are on average 0.06 eV higher than those that are used, and one element's may be many times that, which would shift the formation energies, but not the levels."]}, "run_times": {"this_property": ["Our DFT code, r²SCAN single point (6 atoms, 72 k-points): 5 s on 4 vCPUs (AMD EPYC).", "Our DFT code, HSE06 single point with band energies (6 atoms, 144 k-points, bands at 1 k-point): 23 s on 16 vCPUs (AMD EPYC).", "Our DFT code, r²SCAN single point with band energies (6 atoms, 144 k-points, bands at 4 k-points): 4 s on 4 vCPUs (AMD EPYC).", "Our DFT code, r²SCAN DFPT Γ-point phonons, permittivity and Born charges with their ground state (6 atoms, 144 k-points, 576-point k-mesh for the density and further k-points of its own for the field's response): 17 s on 16 vCPUs (AMD EPYC).", "pydefect, finite-size charge corrections, 10 runs: 2 to 3 s each on 4 vCPUs (AMD EPYC), summing to 21 s.", "Its runs, timed or not, include those on the perfect crystal, and any on an element, but not those behind its hull of competing phases."]}}